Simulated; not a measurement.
{"formula": "C6H18FeHgN4Sb2Se5", "space_group": "P-1", "property": "electric field gradients and quadrupole couplings", "method": {"name": "r²SCAN+rVV10", "program": "dft", "known_error": "These runs use the DFT code's usual PAW data, as the ground state did."}, "notes": ["The gradients are for atoms at rest. Vzz is the tensor's principal value of largest size. A coupling is the size of eQVzz/h, for the isotope's tabulated quadrupole moment Q (Stone, IAEA, INDC(NDS)-0833, 2021). A site's number counts its element's sites in the structure's order.", "Spin–orbit coupling is left out, which can move the gradients at and beside Hg and Sb. In our tests it moved some heavy elements' by next to nothing, and Bi's in Bi₂Se₃ by over half.", "We haven't compared a gradient at Hg with measurement, so the known error doesn't cover it.", "The gradients are those of the magnetic state, whose order, uneven filling of the orbitals or slight distortion can give a site a gradient or an asymmetry that the structure's symmetry forbids. Where it makes a site's atoms differ, the largest is given. An NQR line leaves out the hyperfine field of that order, which would split it.", "Our tests had no ²H, and no ¹⁴N in a molecule. Where water or a CH₃, NH₃ or NH₄ group turns, a measured coupling is an average, and can be far smaller.", "The remaining notes are on the crystal's structure and ground state.", "Without a U, the gap in r²SCAN+rVV10 of a compound with moments on an open d shell can be several times too narrow.", "r²SCAN+rVV10 can choose the wrong magnetic order, or give one to a crystal that really has none."], "caution": "Some of these results are doubtful; see the notes after them.", "values": {"sites": {"N1": {"Vzz_1e21_V_per_m2": -6.07, "asymmetry": 0.4, "isotope": "14N", "quadrupole_coupling_size_MHz": 3.0, "highest_NQR_line_MHz": 2.55}, "N2": {"Vzz_1e21_V_per_m2": -6.45, "asymmetry": 0.31, "isotope": "14N", "quadrupole_coupling_size_MHz": 3.19, "highest_NQR_line_MHz": 2.64}, "N3": {"Vzz_1e21_V_per_m2": -9.5, "asymmetry": 0.01, "isotope": "14N", "quadrupole_coupling_size_MHz": 4.7, "highest_NQR_line_MHz": 3.54}, "N4": {"Vzz_1e21_V_per_m2": -6.52, "asymmetry": 0.33, "isotope": "14N", "quadrupole_coupling_size_MHz": 3.22, "highest_NQR_line_MHz": 2.68}, "H1": {"Vzz_1e21_V_per_m2": 2.55, "asymmetry": 0.08, "isotope": "2H", "quadrupole_coupling_size_MHz": 0.176, "highest_NQR_line_MHz": 0.136}, "H2": {"Vzz_1e21_V_per_m2": 3.09, "asymmetry": 0.1, "isotope": "2H", "quadrupole_coupling_size_MHz": 0.214, "highest_NQR_line_MHz": 0.166}, "H3": {"Vzz_1e21_V_per_m2": 3.05, "asymmetry": 0.09, "isotope": "2H", "quadrupole_coupling_size_MHz": 0.21, "highest_NQR_line_MHz": 0.163}, "H4": {"Vzz_1e21_V_per_m2": 2.46, "asymmetry": 0.06, "isotope": "2H", "quadrupole_coupling_size_MHz": 0.17, "highest_NQR_line_MHz": 0.13}, "H5": {"Vzz_1e21_V_per_m2": 3.21, "asymmetry": 0.11, "isotope": "2H", "quadrupole_coupling_size_MHz": 0.222, "highest_NQR_line_MHz": 0.172}, "H6": {"Vzz_1e21_V_per_m2": 2.57, "asymmetry": 0.04, "isotope": "2H", "quadrupole_coupling_size_MHz": 0.177, "highest_NQR_line_MHz": 0.135}, "H7": {"Vzz_1e21_V_per_m2": 2.52, "asymmetry": 0.05, "isotope": "2H", "quadrupole_coupling_size_MHz": 0.174, "highest_NQR_line_MHz": 0.133}, "H8": {"Vzz_1e21_V_per_m2": 2.55, "asymmetry": 0.05, "isotope": "2H", "quadrupole_coupling_size_MHz": 0.176, "highest_NQR_line_MHz": 0.134}, "H9": {"Vzz_1e21_V_per_m2": 2.55, "asymmetry": 0.07, "isotope": "2H", "quadrupole_coupling_size_MHz": 0.176, "highest_NQR_line_MHz": 0.135}, "H10": {"Vzz_1e21_V_per_m2": 2.48, "asymmetry": 0.06, "isotope": "2H", "quadrupole_coupling_size_MHz": 0.171, "highest_NQR_line_MHz": 0.131}, "H11": {"Vzz_1e21_V_per_m2": 3.38, "asymmetry": 0.1, "isotope": "2H", "quadrupole_coupling_size_MHz": 0.233, "highest_NQR_line_MHz": 0.181}, "H12": {"Vzz_1e21_V_per_m2": 2.58, "asymmetry": 0.05, "isotope": "2H", "quadrupole_coupling_size_MHz": 0.179, "highest_NQR_line_MHz": 0.136}, "H13": {"Vzz_1e21_V_per_m2": 2.56, "asymmetry": 0.06, "isotope": "2H", "quadrupole_coupling_size_MHz": 0.177, "highest_NQR_line_MHz": 0.135}, "H14": {"Vzz_1e21_V_per_m2": 2.42, "asymmetry": 0.05, "isotope": "2H", "quadrupole_coupling_size_MHz": 0.167, "highest_NQR_line_MHz": 0.128}, "H15": {"Vzz_1e21_V_per_m2": 2.54, "asymmetry": 0.06, "isotope": "2H", "quadrupole_coupling_size_MHz": 0.176, "highest_NQR_line_MHz": 0.134}, "H16": {"Vzz_1e21_V_per_m2": 3.1, "asymmetry": 0.1, "isotope": "2H", "quadrupole_coupling_size_MHz": 0.215, "highest_NQR_line_MHz": 0.166}, "H17": {"Vzz_1e21_V_per_m2": 2.59, "asymmetry": 0.07, "isotope": "2H", "quadrupole_coupling_size_MHz": 0.179, "highest_NQR_line_MHz": 0.138}, "H18": {"Vzz_1e21_V_per_m2": 3.16, "asymmetry": 0.1, "isotope": "2H", "quadrupole_coupling_size_MHz": 0.219, "highest_NQR_line_MHz": 0.17}, "Hg": {"Vzz_1e21_V_per_m2": 22.9, "asymmetry": 0.53, "Vzz_axis": "at 84° to its shortest bond (to Se)", "isotope": "201Hg", "quadrupole_coupling_size_MHz": 214, "highest_NQR_line_MHz": 112}, "Fe": {"Vzz_1e21_V_per_m2": 19.0, "asymmetry": 0.3}, "Sb1": {"Vzz_1e21_V_per_m2": -23.6, "asymmetry": 0.12, "isotope": "121Sb", "quadrupole_coupling_size_MHz": 310, "highest_NQR_line_MHz": 92.8}, "Sb2": {"Vzz_1e21_V_per_m2": -19.3, "asymmetry": 0.8, "isotope": "121Sb", "quadrupole_coupling_size_MHz": 254, "highest_NQR_line_MHz": 69.4}, "C1": {"Vzz_1e21_V_per_m2": 2.73, "asymmetry": 0.21}, "C2": {"Vzz_1e21_V_per_m2": 2.48, "asymmetry": 0.31}, "C3": {"Vzz_1e21_V_per_m2": 2.56, "asymmetry": 0.24}, "C4": {"Vzz_1e21_V_per_m2": 2.83, "asymmetry": 0.27}, "C5": {"Vzz_1e21_V_per_m2": 2.58, "asymmetry": 0.3}, "C6": {"Vzz_1e21_V_per_m2": 2.73, "asymmetry": 0.23}, "Se1": {"Vzz_1e21_V_per_m2": 21.6, "asymmetry": 0.62}, "Se2": {"Vzz_1e21_V_per_m2": -33.2, "asymmetry": 0.41}, "Se3": {"Vzz_1e21_V_per_m2": 23.1, "asymmetry": 0.52}, "Se4": {"Vzz_1e21_V_per_m2": -27.9, "asymmetry": 0.73}, "Se5": {"Vzz_1e21_V_per_m2": -27.9, "asymmetry": 0.81}}}, "structure": {"cell": {"a": 7.475, "b": 10.574, "c": 12.613, "alpha": 69.1, "beta": 79.83, "gamma": 88.03}, "sites": [["N", "2i", 0.0069, 0.2652, 0.2767], ["N", "2i", 0.1735, 0.9574, 0.2362], ["N", "2i", 0.2125, 0.2252, 0.0806], ["N", "2i", 0.4811, 0.2258, 0.2086], ["H", "2i", -0.0053, 0.1133, 0.0711], ["H", "2i", 0.0384, 0.9294, 0.265], ["H", "2i", 0.0522, 0.3514, 0.2845], ["H", "2i", 0.0366, 0.3661, -0.0143], ["H", "2i", 0.0928, 0.777, 0.6532], ["H", "2i", 0.1465, 0.7848, 0.8264], ["H", "2i", 0.1577, 0.612, 0.8403], ["H", "2i", 0.1597, 0.903, 0.0901], ["H", "2i", 0.1637, 0.4263, 0.0651], ["H", "2i", 0.1769, 0.143, 0.9538], ["H", "2i", 0.2451, 0.8774, 0.2789], ["H", "2i", 0.3644, 0.9821, 0.088], ["H", "2i", 0.3637, 0.6463, 0.9522], ["H", "2i", 0.3997, 0.3468, 0.9332], ["H", "2i", 0.4319, 0.4184, 0.0996], ["H", "2i", 0.4312, 0.8512, 0.79], ["H", "2i", 0.4724, 0.1847, 0.0085], ["H", "2i", 0.4805, 0.7287, 0.7394], ["Hg", "2i", 0.1599, 0.3333, 0.72], ["Fe", "2i", 0.219, 0.1321, 0.2748], ["Sb", "2i", 0.2985, 0.5732, 0.3777], ["Sb", "2i", 0.4274, 0.1709, 0.5342], ["C", "2i", 0.0671, 0.6975, 0.8312], ["C", "2i", 0.0884, 0.3384, 0.0672], ["C", "2i", 0.143, 0.1189, 0.0473], ["C", "2i", 0.2165, 0.9832, 0.1112], ["C", "2i", 0.3988, 0.2714, 0.0199], ["C", "2i", 0.495, 0.3269, 0.091], ["Se", "2i", 0.127, 0.3421, 0.4966], ["Se", "2i", 0.164, 0.6143, 0.1924], ["Se", "2i", 0.252, 0.0028, 0.4785], ["Se", "2i", 0.3176, 0.0887, 0.7555], ["Se", "2i", 0.4027, 0.5267, 0.6858]], "relaxed_in": "r²SCAN+rVV10", "starting_structure": "a measured one from the Crystallography Open Database"}, "ground_state": {"method": "r²SCAN+rVV10", "program": "dft", "energy_above_hull_meV_per_atom": 80, "magnetic_order": "antiferromagnetic"}, "notes_on_the_results": {"notes": ["Where the asymmetry is near 1, Vzz's sign and axis say little."]}, "run_times": {"this_property": ["r²SCAN+rVV10 single point with electric field gradients (74 atoms, 48 k-points, spin-polarised): 10 min on 16 vCPUs (Intel Xeon)."]}}